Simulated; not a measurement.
{"fragment": "HI", "formula": "HI", "face": "Mo₅Si₃(110)", "about": "Part of a network of reactions for the thermal atomic layer deposition of Mo5Si3 on itself. The slab was cut from the crystal at rev-vdW-DF2's lattice (a = 9.661, c = 4.905 Å), and is 6.8 Å thick, with its lowest 39% of atoms held and Si outermost. In rev-vdW-DF2 it had the lowest surface energy of 18 endings of 3 low-index faces that aren't polar, each in its smallest cell, at chemical potentials midway between those of the film's equilibria with its two neighbouring solids. In rev-vdW-DF2's tests of this slab with Cl, CO and an adatom, a finer k-mesh than the energies' moved an energy of adsorption by up to 0.01 eV (0.7%), a wider cell (where the site was the same) by 0.010 eV (0.5%), and more held layers by 0.11 eV (5.8%), where the percentages are of those energies' mean size.", "method": "Plane-wave PAW DFT. rev-vdW-DF2 made the structures and vibrations, from starts that learned potentials proposed, and r²SCAN+rVV10, optB88-vdW and RPBE are single points on those structures. optB88-vdW is close kin to rev-vdW-DF2, so their agreement shows little, and RPBE has no dispersion, so it binds large fragments too weakly. A star marks what is adsorbed. Each fragment is alone in its cell on a clean face, where a film that grows is crowded and rough. Energies are electronic, with no zero-point energy unless they say so. The slab is Mo30Si24, with its lowest 21 atoms held, in a cell of 1.01 nm² by 22.5 Å, with a dipole correction. Its k-mesh is 2×2 shifted for structures and 3×3 for energies, which are extrapolated from a Gaussian smearing of 0.2 eV. Each energy had a search for lower electronic states. rev-vdW-DF2's also tested for a magnet, and the other methods have spin only where it found one. Free molecules and solids were relaxed in rev-vdW-DF2 too, in cells and meshes of their own, and each method has one cutoff for them and the slab. Atoms count as bonded within 1.22 times the sum of their covalent radii plus 0.1 Å, and hollows of different stacking aren't told apart. Wavenumbers are with the slab held still, so by the reduced mass the stretch of a bond to one of its atoms is too low, by up to about half where that atom is much the lighter.", "search": "The learned potential PET-MAD relaxed 32 starts, which were made by docking it at random sites. It then tried 16 changes to the lowest. Another learned potential relaxed 48 more starts. DFT relaxed 5 of the proposed structures.", "known_errors": ["Against 9 binding energies of H, O and small molecules on Ru, Rh and Ir, derived from measurements, the mean absolute error was 0.33 eV (29% of the mean size) in rev-vdW-DF2, 0.49 (43%) in r²SCAN+rVV10, 0.33 (29%) in optB88-vdW and 0.29 (25%) in RPBE. In rev-vdW-DF2, all of them were too strong. RPBE's error is mostly that of NH₃ and two alkanes, which it binds too weakly or not at all. In rev-vdW-DF2, 7 differences between them of over 0.2 eV (0.61 on average) were 25% off, and 100% had the right sign. So rev-vdW-DF2 missed our pass mark (0.2 eV and 25%, with differences under 50% off and 85% right in sign). Trends between faces are barely tested. No measured case had a halogen, a precursor or a large ligand, or was on Mo or a compound.", "A random 75 early fragments were searched again, about three times as hard and from another seed. In rev-vdW-DF2 that found a state over 0.1 eV lower (3% of a mean formation energy) in 6 of them, by at most 0.8 eV. The larger ones among them had had about 50 to 65 starts on PET-MAD, where later ones have 112."], "first_starts_that_became_something_else_on_PET-MAD": {"H* + I*": 17}, "adsorption_energy_eV": {"reaction": "HI(g) → HI*", "rev-vdW-DF2": -0.52, "r²SCAN+rVV10": -0.57, "optB88-vdW": -0.49, "RPBE": 0.12, "range": "0.69 eV, 162% of their mean size (0.08 eV without RPBE)", "signs": "differ, but only by RPBE's"}, "desorption": {"about": "Whole, by detailed balance with an ideal gas, assuming that every collision sticks with no barrier, on 15 sites a nm². It may react sooner. The adsorbate's atoms vibrate harmonically on a rigid slab, with imaginary modes and those under 50 cm⁻¹ raised to that, which understates the entropy of what is loosely bound.", "°C": [200, 300, 400], "rev-vdW-DF2_zero_point_change_on_adsorbing_eV": 0.04, "free_energy_of_adsorption_at_10_Pa_eV": {"rev-vdW-DF2": [0.61, 0.83, 1.06], "r²SCAN+rVV10": [0.55, 0.77, 1.0], "optB88-vdW": [0.63, 0.86, 1.09]}, "log10_rate_constant_per_s": {"rev-vdW-DF2": [10.3, 11.1, 11.7], "r²SCAN+rVV10": [9.7, 10.6, 11.3], "optB88-vdW": [10.6, 11.4, 11.9], "range": [0.9, 0.8, 0.6]}, "unbound_at_this_structure_or_too_weakly_bound_for_a_rate_in": ["RPBE"]}, "in_rev-vdW-DF2": {"bonded": "I to 2 Mo", "bonds_to_the_slab_Å": {"I1–Mo(s)": [2.81, 2.81]}, "own_bonds_Å": {"I1–H2": 1.7}, "bader_charge_e": 0.05, "bader_charges_e": {"I1": 0.12, "H2": -0.07}, "work_function_eV": {"clean": 4.92, "with_it": 4.24}, "d_band_centre_of_the_bonded_atoms_when_clean_eV": -0.32, "largest_move_of_a_slab_atom_Å": 0.12, "wavenumbers_cm-1": "37 74 104 369 474 1734", "poses_and_their_eV_above_it_on_the_structures_mesh": [["I to 2 Mo", 0.0], ["I to 1 Mo", 0.11], ["no bond to the slab", 0.31]], "structure_Å": "I1 0.00 0.00 1.55; H2 1.15 -1.07 2.18; Mo(s) 1.03 0.91 -0.90; Mo(s) -0.83 -1.10 -0.90"}, "doubts": ["Some of these results are doubtful; see the notes after them."], "notes_on_the_results": {"doubts": ["In DFT 1 of its 5 starts didn't stay whole, and the lowest of those became H* + I*, so this minimum may be a high and short-lived one, whose energy is no guide to how strongly the face binds it."]}, "run_times": ["a search for a fragment's poses with the learned potential PET-MAD (56 atoms): 120 s on 16 vCPUs (Intel Xeon).", "relaxations with a learned potential, and not DFT (56 atoms): 5 s on one shared H100.", "rev-vdW-DF2 relaxation of a slab, 6 runs (54 to 56 atoms): 20 to 354 s each on 16 vCPUs (AMD EPYC, Intel Xeon).", "rev-vdW-DF2 single point on a slab, with a search for lower electronic states, 3 runs (54 to 56 atoms): 14 to 421 s each on 16 vCPUs (AMD EPYC, Intel Xeon).", "r²SCAN+rVV10 single point on a slab, with a search for lower electronic states, 2 runs (54 to 56 atoms): 105 to 112 s each on 16 vCPUs (AMD EPYC, Intel Xeon).", "optB88-vdW single point on a slab, with a search for lower electronic states, 2 runs (54 to 56 atoms): 19 to 32 s each on 16 vCPUs (AMD EPYC).", "RPBE single point on a slab, with a search for lower electronic states, 2 runs (54 to 56 atoms): 16 to 23 s each on 16 vCPUs (AMD EPYC).", "rev-vdW-DF2 force constants of an adsorbate by finite differences in the DFT code (56 atoms): 154 s on 16 vCPUs (Intel Xeon)."]}